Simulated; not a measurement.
{"formula": "Ba2Cu3RhF12", "space_group": "R-3m", "property": "plasma frequency and Fermi velocity", "method": {"name": "r²SCAN+U (U = 3 eV on Cu)", "program": "The DFT code and BoltzTraP2 26.3.1", "known_error": "In our tests on 28 metals, its plasma frequencies missed the measured ones by 13% in the median and were mostly too high, most of all in the magnets Fe and FeSn, at 1.7 and 2.6 times the measured."}, "notes": ["BoltzTraP2 interpolated the bands from 264 irreducible k-points. The sums over the Fermi surface are at 300 K, without spin–orbit coupling. The plasma frequency is Drude's, unscreened. All electrons are taken to have one mean free path λ, which isn't calculated. Correlations that make electrons heavier are left out.", "These figures depend on the U, and this method can leave a real Mott insulator metallic.", "These are the figures of the magnetic order that is given, and can change much with that order.", "The remaining notes are on the crystal's structure and ground state.", "r²SCAN+U can choose the wrong magnetic order, or give one to a crystal that really has none."], "caution": "Some of these results are doubtful; see the notes after them.", "structure": {"cell": {"a": 5.849, "c": 26.5}, "sites": [["Ba", "6c", 0, 0, 0.3835], ["Cu", "9d", 0.5, 0, 0.5], ["Rh", "3a", 0, 0, 0], ["F", "18h", 0.1578, 0.8422, 0.2045], ["F", "18h", 0.1658, 0.8342, 0.9608]], "relaxed_in": "r²SCAN+U (U = 3 eV on Cu)", "starting_structure": "a calculated one from the Alexandria database"}, "values": {"plasma_frequency_eV": 0.27, "rms_fermi_velocity_1e5_m_per_s": 0.3, "resistivity_times_mean_free_path_1e-16_ohm_m2": 237, "lowest_plasma_frequency_eV": 0.06, "highest_plasma_frequency_eV": 0.33, "resistivity_times_mean_free_path_along_best_axis_1e-16_ohm_m2": 162, "resistivity_times_mean_free_path_along_worst_axis_1e-16_ohm_m2": null, "spin_polarisation_of_current_percent": -100}, "ground_state": {"method": "r²SCAN+U", "program": "dft", "energy_above_hull_meV_per_atom": 135, "magnetic_order": "ferromagnetic", "kind_of_order_is_decided_in_this_method": false}, "notes_on_the_results": {"notes": ["The plasma frequency is 0.33 eV in the ab plane and 0.06 along c, with a root mean square of 0.27.", "The resistivity times λ is 162 × 10⁻¹⁶ Ω m² in the ab plane and 3100 along c, with a harmonic mean of 237. A product of over 999 isn't given as a value, since it is only rough, and the k-mesh's noise can make it far too low.", "The mean plasma frequency is 0.00 eV for the majority spin and 0.27 eV for the minority spin, which add in squares. In these sums the two spins have 0.00 and 0.44 states per eV and atom. With one relaxation time, the current's spin polarisation is 100%, in favour of the minority spin.", "A plasma frequency under 0.2 eV may be mostly the k-mesh's noise.", "The remaining notes are on the crystal's structure and ground state.", "The magnetic order is undecided, since the lowest states are too close to rank with confidence.", "The ground state's Fermi level lies less than 0.1 eV above a gap of about 0.8 eV, with 1 electron between them for every 18 atoms, and about 0.4 eV below a gap of about 1.5 eV, with 2 holes between them for every 18 atoms.", "The crystal comes out as a metal with its U, which suits insulators: a U favours moments, and an order of charges or orbitals that would open a gap can be missed."]}, "run_times": {"this_property": ["r²SCAN+U single point with band energies, 5 runs (18 atoms, 392 k-points, spin-polarised): from 22 s (bands at 40 k-points) to 77 s (bands at 320 k-points) on 16 vCPUs (AMD EPYC), summing to 4.5 min.", "BoltzTraP2, band interpolation and Boltzmann transport, 3 runs (18 atoms, 3 bands): from 2 s (40 irreducible k-points) to 2 s (264 irreducible k-points) on 4 vCPUs (AMD EPYC), summing to 6 s.", "Together these used 73 vCPU-minutes."]}}